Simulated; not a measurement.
{"formula": "Ba5PdN", "space_group": "C2/c", "property": "relaxed structure and formation energy", "method": {"name": "r²SCAN", "program": "dft", "known_error": "On alloys and other crystals with few anions or none in our tests, it missed measured formation enthalpies by 0.05 eV per atom and volumes by 1.5% on average. Its competing phases and elements may have used any of our builds. Put on one zero, their energies agreed within 0.13 meV per atom in nine of ten, but about one magnetic run in fifty ended in another state."}, "notes": ["A learned potential took the relaxation's first steps, and DFT finished it. No distortion of lower symmetry was looked for, except any that an order of spins or orbitals brings, so the crystal may be unstable against one.", "The hull is built from a list of measured and predicted phases of these elements, in the same method. Most of those were relaxed by a learned potential and then loosely by DFT, which in a few left the potential's cell as it was.", "In our tests the cohesive energies of 22 transition metals missed by 0.4 eV per atom on average, and a compound carries its elements' errors in proportion.", "The states at the Fermi level are averaged over about 0.1 eV.", "A label such as Ba1 counts that element's sites, in the structure's order.", "The formation energy is relative to bcc Ba, fcc Pd (ferromagnetic in r²SCAN, unlike the real metal; the moments lower that metal by about 10 meV per Pd atom) and N₂ molecules.", "Our list of phases has no other structure of this formula, so none was compared.", "r²SCAN can give a metal moments that are too large, or that the real one lacks, and can choose the wrong order."], "caution": "Some of these results are doubtful; see the notes after them.", "structure": {"cell": {"a": 12.003, "b": 11.695, "c": 11.92, "beta": 119.98}, "sites": [["Ba", "4e", 0, 0.6664, 0.25], ["Ba", "8f", 0.0949, 0.2725, 0.1559], ["Ba", "8f", 0.1742, 0.0243, 0.4243], ["Pd", "4c", 0.25, 0.25, 0], ["N", "4e", 0, 0.1393, 0.25]], "relaxed_in": "r²SCAN", "before_relaxation": {"source": "a calculated one from the Alexandria database", "space_group": "C2/c", "cell": {"a": 12.087, "b": 11.542, "c": 12.01, "beta": 119.47}, "sites": [["Ba", "4e", 0, 0.6709, 0.25], ["Ba", "8f", 0.1004, 0.2846, 0.1595], ["Ba", "8f", 0.1656, 0.0293, 0.4332], ["Pd", "4c", 0.25, 0.25, 0], ["N", "4e", 0, 0.1473, 0.25]]}}, "values": {"formation_energy_eV_per_atom": -0.391, "energy_above_hull_meV_per_atom": 62, "cohesive_energy_eV_per_atom": 3.12, "band_gap_eV": 0.0, "states_at_fermi_level_per_eV_per_atom": 0.58, "unenhanced_sommerfeld_coefficient_mJ_per_K2_per_mol_of_atoms": 1.36, "density_g_per_cm3": 3.7, "volume_Å3_per_atom": 51.77, "magnetic_order": "ferromagnetic", "kind_of_order_is_decided_in_this_method": false, "net_moment_μB_per_formula_unit": 0.27, "dimensions_of_bonding": 3, "is_polar": false, "nearest_neighbours_Å": {"Ba–N": 2.48, "Ba–Pd": 3.15}, "neighbours": {"Ba1": "2 Pd at 3.15 Å (144° apart)", "Ba2": "1 N at 2.50 Å and 1 Pd at 3.23 Å (N–Ba–Pd 137°)", "Ba3": "1 N at 2.48 Å and 1 Pd at 3.33 Å (N–Ba–Pd 139°)", "Pd": "6 Ba (2 at 3.15, 2 at 3.23 and 2 at 3.33 Å) [octahedron, angles 86 to 94°]", "N": "4 Ba (2 at 2.48 and 2 at 2.50 Å) [NBa₄ tetrahedron, angles 103 to 114°]"}, "shortest_distances_of_other_pairs_Å": {"Ba–Ba": 3.91}, "lowest_mixture_of_other_formulas": [{"formula": "Ba10Pd3", "space_group": "C2", "share_of_atoms": 0.464, "formation_energy_eV_per_atom": -0.328, "structure_is_from": "our own calculations"}, {"formula": "Ba2N", "space_group": "R-3m", "share_of_atoms": 0.429, "formation_energy_eV_per_atom": -0.59, "structure_is_from": "the Materials Project"}, {"formula": "Ba2Pd", "space_group": "R3m", "share_of_atoms": 0.107, "formation_energy_eV_per_atom": -0.452, "structure_is_from": "OQMD"}], "energy_above_that_mixture_meV_per_atom": 62}, "notes_on_the_results": {"notes": ["The magnetic order is undecided, since no order with opposed spins was tried."]}, "run_times": {"relaxation_and_ground_state": ["The learned potential PET-MAD, first guess at the structure, which DFT may not use (14 atoms): 17 s on 4 vCPUs (AMD EPYC).", "r²SCAN single point, 2 runs (14 atoms): 15 s (45 k-points, light settings) and 82 s (18 k-points, spin-polarised) on 4 vCPUs.", "r²SCAN single point, 2 runs (14 atoms, 45 k-points, spin-polarised, light settings): 23 to 31 s each on 16 vCPUs.", "r²SCAN relaxation, 4 runs (14 atoms): from 21 s (60 k-points, 5 steps) to 1.8 min (75 k-points, spin-polarised, 6 steps) on 16 vCPUs, summing to 4.2 min.", "r²SCAN single point with band energies (14 atoms, 147 k-points, bands at 89 k-points, spin-polarised): 1.8 min on 16 vCPUs (AMD EPYC).", "Together these used 2.0 vCPU-hours."]}}